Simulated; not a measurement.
{"formula": "Sn", "space_group": "P6/mmm", "property": "relaxed structure and formation energy", "method": {"name": "r²SCAN", "program": "dft", "known_error": "On elements in our tests, it missed measured volumes by 1.5% on average. Its competing phases and elements may have used any of our builds. Put on one zero, their energies agreed within 0.13 meV per atom in nine of ten, but about one magnetic run in fifty ended in another state."}, "notes": ["The values with spin–orbit coupling rest on a further run, with no atom moved. All the others leave it out.", "The hull is built from a list of measured and predicted phases of these elements, in the same method. Most of those were relaxed by a learned potential and then loosely by DFT, which in a few left the potential's cell as it was.", "The states at the Fermi level are averaged over about 0.1 eV.", "The formation energy is relative to grey Sn.", "r²SCAN puts grey tin, the reference for Sn, about 0.1 eV per atom too far below white tin, the metal (against the real difference in Mehl et al., arXiv:2010.07168). So a metal's formation energy can be about 0.1 eV too high for each Sn atom, as our fit to measured intermetallics also finds, with a wide scatter. That changes its energy above the hull only where elemental Sn is a competing phase."], "values": {"formation_energy_eV_per_atom": 0.136, "energy_above_hull_meV_per_atom": 136, "cohesive_energy_eV_per_atom": 3.12, "band_gap_eV": 0.0, "states_at_fermi_level_per_eV_per_atom": 0.47, "unenhanced_sommerfeld_coefficient_mJ_per_K2_per_mol_of_atoms": 1.11, "density_g_per_cm3": 7.17, "volume_Å3_per_atom": 27.51, "magnetic_order": "none", "formation_energy_with_spin_orbit_eV_per_atom": 0.138, "band_gap_with_spin_orbit_eV": 0.0, "states_at_fermi_level_with_spin_orbit_per_eV_per_atom": 0.47, "dimensions_of_bonding": 3, "is_polar": false, "nearest_neighbours_Å": {"Sn–Sn": 3.02}, "neighbours": {"Sn": "8 Sn (2 at 3.02 and 6 at 3.24 Å) [hexagonal bipyramid]"}}, "measured": ["Measured on Sn (I41/amd): Sommerfeld coefficient 1.78 mJ/(K² mol of atoms) (from the heat capacity).", "Measured on Sn (β (white), I41/amd): Sommerfeld coefficient 1.78 mJ/(K²·mol of atoms).", "Measured on Sn (I41/amd): Sommerfeld coefficient 1.74 mJ/(K²·mol of atoms).", "Measured on Sn (α): band gap 0.0 eV (300 K, direct).", "Measured on Sn (α, Fd-3m): band gap 0.0 eV (0 K).", "Measured on Sn (I41/amd): cohesive energy 3.12 eV per atom (0 K).", "Measured on Sn (I41/amd): cohesive energy 303 kJ/mol (atomisation enthalpy).", "Measured on Sn (white tin (tetragonal), I41/amd): density 7.31 g/cm³.", "Measured on Sn (I41/amd): density 7304 kg/m³ (293 K).", "Measured on Sn (gray, Fd-3m): formation enthalpy -0.5 kcal/mol (298 K).", "Measured on Sn (grey, Fd-3m): formation enthalpy -2.1 kJ/mol (relative to white Sn).", "Measured on Sn (grey, Fd-3m): formation enthalpy -2.09 kJ/mol (298 K, relative to white Sn).", "Measured on Sn (I41/amd): volume 27.06 Å³/atom (298 K, diffraction)."], "structure": {"cell": {"a": 3.241, "c": 3.025}, "sites": [["Sn", "1a", 0, 0, 0]], "relaxed_in": "r²SCAN", "before_relaxation": {"source": "a calculated one from the Alexandria database", "space_group": "Pmmn", "origin_choice": 2, "cell": {"a": 3.313, "b": 5.501, "c": 3.091}, "sites": [["Sn", "2a", 0.25, 0.25, 0.0506]]}}, "notes_on_the_results": {"notes": ["DFT reaches this structure both by itself and after a learned potential has taken the relaxation's first steps. No distortion of lower symmetry was looked for, except any that an order of spins or orbitals brings, so the crystal may be unstable against one.", "The crystal's relaxation began in space group Pmmn with 2 atoms in the primitive cell, and ended within 0.03 Å of the higher symmetry of space group P6/mmm.", "Another structure of this formula, a measured one (COD 9008568) in space group Fd-3m, lies 135 meV per atom below the crystal. That structure has a formation energy of 0.000 eV per atom and 35.6 Å³ per atom, and is listed with 2 atoms in its primitive cell. On its own mesh of k-points, that structure's gap is zero in r²SCAN.", "No moments survive from a start with parallel spins."]}, "run_times": {"relaxation_and_ground_state": ["The learned potential PET-MAD, first guess at the structure, which DFT may not use (2 atoms): 11 s on 4 vCPUs (AMD EPYC).", "r²SCAN single point, 3 runs (spin-polarised): from 4 s (1 atom, 392 k-points) to 5 s (2 atoms, 150 k-points) on 4 vCPUs (AMD EPYC), summing to 14 s.", "r²SCAN relaxation, 5 runs: from 7 s (2 atoms, 630 k-points, 4 steps) to 20 s (2 atoms, 1,584 k-points, 7 steps) on 4 vCPUs (AMD EPYC), summing to 55 s.", "r²SCAN relaxation (2 atoms, 3,808 k-points, 5 steps): 10 s on 16 vCPUs (AMD EPYC).", "r²SCAN single point with band energies (1 atom, 1,872 k-points, bands at 536 k-points): 6 s on 4 vCPUs (AMD EPYC).", "r²SCAN single point with density of states (1 atom, 5,700 k-points): 7 s on 4 vCPUs (AMD EPYC).", "r²SCAN+SOC single point with density of states (1 atom, 5,700 k-points): 12 s on 4 vCPUs (AMD EPYC).", "Together these used 9.7 vCPU-minutes."]}}